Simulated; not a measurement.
{"molecule": "InMe(OMe)2", "what": "The cross section and rate for the ionisation of dimethoxo(methyl)indium by electrons, with its polarisability, in the gas", "formula": "C3H9InO2", "ligands": {"Me": "methyl", "OMe": "methoxo"}, "about": "Each species is calculated as one molecule in vacuum, in its lowest form found. Molecules are chosen to fill series, and some have never been made.", "series": ["The ions of MMe(OMe)2, in the gas", "The ions of In(OMe)2X, in the gas", "The ions of InMeX2, in the gas", "The ions of InMe₃₋ₙ(OMe)ₙ, in the gas", "The ions of InMe(OMe)ₙ, in the gas"], "method": {"structure": "The lowest form found of the neutral, a singlet, from starts that the learned potential OrbMol-v2 proposed. It was relaxed in ωB97X-D3(BJ), in PySCF.", "cross_section": "The binary-encounter-Bethe (BEB) model of Kim and Rudd (Phys. Rev. A 50, 3954), a formula with no fitted constant, on the binding and kinetic energies of Hartree–Fock orbitals from PySCF 2.15.1. Those are in def2-TZVP. The level with the largest share (99%) of the orbital that ωB97X-D3(BJ)'s ion lacks is moved to ωB97M-V's vertical ionisation energy, as is any that lies above that, and the others keep Hartree–Fock's energies, which are often too deep. The rates depend strongly on those levels, so they're rougher than the peak. It's the total over all the ions that a collision gives, but leaves out excitation followed by autoionisation. Orbitals of like energies are listed together. Atoms beyond Ne have that basis uncontracted, and SBKJC core potentials, after Huo and Kim (Chem. Phys. Lett. 319, 576). Ionisation from those cores is left out.", "on_G₀W₀'s_levels": "The same sum, on ωB97X-D3(BJ)'s orbitals in that basis, with their binding energies from PySCF's G₀W₀ (density-fitted, by analytic continuation), and with no level moved. Each estimates a band of the photoelectron spectrum, without spin–orbit coupling, though beyond about 20 eV a real band often breaks up into satellites. Levels that DFT puts deeper than 40 eV only keep DFT's energies, and are marked so. A level's make-up is Löwdin's, in the free atoms' orbitals.", "dipole_and_polarisability": "ωB97M-V without its VV10 term, in PySCF, with all electrons in x2c-TZVPPall and diffuse functions. The polarisability is the electronic part alone, from the dipole in small static fields."}, "checks_against_measurements": ["On 13 measured peak cross sections of main-group molecules (etchants, CO2 and halides of Si, Ga, Ge and Sn), BEB on Hartree–Fock's levels is off by a mean of 1.54 Å² (20.6%), and it misses the limits that were set beforehand (20% in values, 50% in their differences, and 85% of those with the right sign). Its mean signed error is -9.8%, and its largest is 3.71 Å². Its differences between related molecules are 38% off, and 10 of the 11 that are clearly not zero have the right sign. On those 13, BEB on G₀W₀'s levels is off by 22.7%, and misses the limits too. On 7 more (alcohols, oxides of nitrogen and C2H2), which are too few to judge, the two are off by 12.5% and 20.6%, or 16.1% and 19.5% with a rough value for SiMe4.", "The rates, and the cross sections away from the peak, aren't checked.", "On 240 measured photoelectron bands up to 20 eV, of 50 small closed-shell molecules with no metal (matched in order), G₀W₀ is off by a mean of 0.24 eV (1.6%) and at most 1.0 eV, which passes the limit of 3% that was set beforehand. On 58 measured first bands of closed shells, many with heavy atoms, G₀W₀ is off by a mean of 0.15 eV (1.3%) and at most 0.5 eV, which passes the limit of 3% that was set beforehand. Radicals' aren't checked.", "On 16 measured polarisabilities (of hydrides, halides, three metallocenes and OsO4), ωB97M-V is off by a mean of 0.31 Å³ (3.6%), which passes the limit of 6% that was set beforehand, as do its trends. It had no case like this one, so this counts as unchecked."], "doubts": ["Some of these results are doubtful; see the notes after them."], "vertical_ionisation_energy_eV": {"ωB97M-V": 9.39, "PBE0-D3(BJ)": 8.97, "r²SCAN-D4": 8.69, "B2GP-PLYP-D3(BJ)": 9.36, "CCSD(T)": 9.49}, "Hartree–Fock_orbitals_[binding_eV,kinetic_eV,electrons]": [[10.9, 57.2, 2, "moved to the ionisation energy"], [11.1, 54.3, 2], [11.3, 37.1, 2], [11.5, 50.9, 2], [12.4, 45.3, 2], [15.1, 35.5, 2], [15.3, 26.0, 2], [15.7, 40.5, 6], [16.0, 34.0, 2], [16.3, 32.0, 2], [17.1, 36.8, 2], [23.9, 46.5, 4], [25.1, 42.0, 2], [28.1, 117.4, 10], [35.1, 70.0, 4], [97.4, 89.5, 6], [144.6, 59.7, 2], [306.1, 436.0, 6], [558.2, 794.5, 4]], "BEB_cross_section_Å²": {"10 eV": 0.0625, "12 eV": 0.44, "15 eV": 1.62, "20 eV": 4.66, "30 eV": 9.39, "50 eV": 13.9, "70 eV": 15.3, "100 eV": 15.3, "200 eV": 12.8, "500 eV": 7.84, "1000 eV": 4.85}, "its_peak": {"eV": 84, "Å²": 15.5}, "BEB_rate_coefficient_for_Maxwellian_electrons_m³_per_s": {"kT = 2 eV": {"value": 2.8e-16, "with_the_methods'_highest_and_lowest_ionisation_energies": [2.7e-16, 3.5e-16]}, "kT = 3 eV": {"value": 2.4e-15, "with_the_methods'_highest_and_lowest_ionisation_energies": [2.4e-15, 2.7e-15]}, "kT = 5 eV": {"value": 1.7e-14, "with_the_methods'_highest_and_lowest_ionisation_energies": [1.7e-14, 1.8e-14]}, "kT = 10 eV": {"value": 9.4e-14, "with_the_methods'_highest_and_lowest_ionisation_energies": [9.4e-14, 9.7e-14]}}, "on_G₀W₀'s_levels": {"G₀W₀_levels_[binding_eV,kinetic_eV,electrons,make-up]": [[9.7, 59.3, 4, "76% O 2p"], [10.2, 52.7, 2, "71% O 2p"], [10.6, 44.4, 2, "43% O 2p, 32% C 2p"], [11.5, 45.2, 2, "41% C 2p, 28% O 2p"], [14.1, 41.5, 2, "41% C 2p, 27% O 2p"], [14.5, 26.8, 2, "59% C 2p, 37% H 1s"], [14.6, 33.4, 4, "50% C 2p, 26% H 1s"], [14.7, 39.5, 4, "40% C 2p, 31% O 2p"], [15.1, 30.4, 2, "50% C 2p, 27% H 1s"], [15.8, 37.7, 2, "37% O 2p, 33% C 2p"], [21.3, 50.1, 4, "34% C 2s, 32% H 1s"], [22.3, 47.6, 2, "42% C 2s, 34% H 1s"], [24.6, 113.9, 10, "91% In 4d"], [29.7, 70.2, 4, "64% O 2s"], [85.1, 89.8, 6, "100% In 4p", "DFT's"], [128.2, 60.4, 2, "99% In 4s", "DFT's"], [280.1, 435.6, 6, "99% C 1s", "DFT's"], [521.9, 793.9, 4, "100% O 1s", "DFT's"]], "BEB_cross_section_Å²": {"10 eV": 0.0568, "12 eV": 0.787, "15 eV": 2.26, "20 eV": 5.92, "30 eV": 11.3, "50 eV": 16.1, "70 eV": 17.4, "100 eV": 17.3, "200 eV": 14.3, "500 eV": 8.73, "1000 eV": 5.39}, "its_peak": {"eV": 81, "Å²": 17.6}, "BEB_rate_coefficient_for_Maxwellian_electrons_m³_per_s": {"kT = 2 eV": 4.1e-16, "kT = 3 eV": 3.3e-15, "kT = 5 eV": 2.2e-14, "kT = 10 eV": 1.1e-13}, "agreement": "Its first level, at 9.66 eV, is 3% above ωB97M-V's vertical ionisation energy. Its peak is 14% above that on Hartree–Fock's levels, and its rate at kT = 3 eV is 37% above theirs."}, "in_ωB97M-V": {"dipole_moment_D": 0.91, "mean_polarisability_Å³": 12.3}, "atoms_in_ωB97X-D3(BJ)_Å": "In 0.000 0.000 0.000; C -0.441 -1.704 -1.170; H -1.330 -1.519 -1.787; H 0.414 -1.941 -1.819; H -0.627 -2.565 -0.512; C -0.926 2.778 0.769; O -1.148 1.618 0.002; H -1.011 2.591 1.856; H 0.067 3.230 0.586; H -1.686 3.535 0.505; C 1.952 1.191 1.989; O 1.591 0.096 1.181; H 1.153 1.485 2.696; H 2.839 0.918 2.590; H 2.218 2.087 1.397", "notes_on_the_results": {"doubts": ["In r²SCAN-D4, InMe(OMe)2⁺ at the neutral's structure slid away from the electronic state that it started in."]}, "run_times": ["ωB97X-D3(BJ) relaxations of a neutral species, with its vibrations, and its single points in four functionals and with spin–orbit coupling, and its ions at that structure, its Hartree–Fock orbitals and its dipole in small fields, in PySCF (15 atoms): 535 s on 8 vCPUs (AMD EPYC).", "ωB97X-D3(BJ) single points of a neutral and its cation, with the neutral's Hartree–Fock orbitals and G0W0 levels, in PySCF (15 atoms): 66 s on 8 vCPUs (AMD EPYC)."]}